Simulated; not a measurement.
{"formula": "ScAu8", "space_group": "I4/mmm", "property": "optical response and colour of a metal", "method": {"name": "r²SCAN", "program": "dft", "known_error": "In our tests on 21 metals, its reflectance near 633 nm missed the measured one by 4 percentage points in the median, but by 19 to 28 in copper, TiN and AuAl₂, and in an earlier test by 38 in VN."}, "notes": ["The spectrum is that of independent particles, without local fields or spin–orbit coupling. The free electrons' damping isn't calculated, but taken as 0.1 eV. The transitions between bands are smeared by 0.1 eV, and their lifetimes, which would smooth peaks and dips, are left out.", "A reflectance is a flat surface's at normal incidence, and the colour is that of its mirror reflection in daylight. They and ε are means over polarisations. The film is free-standing and has that mean ε, and the sunlight is AM1.5G. The sphere is far smaller than the wavelength, and a value for a range is a mean over photon energy. The dip is the lowest clear local minimum from 390 to 750 nm, and its place is only rough.", "r²SCAN puts the filled d bands of Au too high, so any transitions from them begin too low, in a true metal by some tenths of an eV.", "The lowest plasmon is taken as the first energy at which ε₁ rises through zero with an ε₂ under 2, or under 5 if that zero is sharp."], "values": {"unscreened_plasma_energy_of_free_electrons_eV": 5.24, "least_unscreened_plasma_energy_over_polarisations_eV": 5.03, "polarisation_of_plasmon_and_onset": "along c", "lowest_plasmon_eV": null, "interband_onset_eV": null, "reflectance_percent": {"450 nm": 50, "550 nm": 41, "633 nm": 67, "650 nm": 69}, "permittivity_at_633_nm": {"ε1": -9.1, "ε2": 9.5}, "dip_in_reflectance": {"wavelength_nm": 520, "reflectance_percent": 36}, "interband_ε2": {"0.5 eV": 140, "0.75 eV": 61, "1 eV": 35, "1.25 eV": 22, "1.5 eV": 16, "2 eV": 8.6, "3 eV": 14, "5 eV": 6.2}, "plasmonic_quality_−ε1/ε2_at_633_nm": 0.96, "colour_CIELAB": {"L*": 75, "a*": 21, "b*": -1, "C*": 21}, "sunlight_absorbed_by_an_opaque_piece_percent": 33, "daylight_through_a_10_nm_film_percent": 44, "width_of_hyperbolic_range_eV": 0.0, "absorption_of_a_small_sphere_in_water_um2_per_um3": {"400 to 700 nm": 20, "700 to 1350 nm": 4.0}, "mean_interband_ε2_from_800_to_2500_nm": 47}, "structure": {"cell": {"a": 8.755, "c": 4.177}, "sites": [["Sc", "2a", 0, 0, 0], ["Au", "8h", 0.3363, 0.3363, 0], ["Au", "8i", 0.3305, 0, 0]], "relaxed_in": "r²SCAN", "starting_structure": "a calculated one from the Alexandria database"}, "ground_state": {"method": "r²SCAN", "program": "dft", "energy_above_hull_meV_per_atom": 50, "magnetic_order": "none"}, "notes_on_the_results": {"notes": ["The free electrons' plasma energy is 5.24 eV (5.0 across c and 5.6 along c). The plasmon is given for light polarised along c, where the crystal conducts best. That polarisation's ε₁ first rises through zero at 2.29 eV, but with an ε₂ of 6.6 that is too damped to count as a plasmon. That polarisation has no plasmon up to 24 eV.", "Up to 8 eV, the mean ε₂ of the transitions between bands has a local peak of 16 at 2.8 eV. For light polarised along c, the ε₂ of the transitions between bands is already over 1 at 0.3 eV, the lowest energy that is looked at, so no onset is given.", "At 633 nm, depending on the polarisation, it reflects 65% across c and 71% along c, a contrast of 5 points by the unrounded values.", "Between 0.5 and 5 eV, a small sphere of it in water absorbs with its most prominent peak at 2.20 eV, where its cross-section for each volume is 32 μm² per μm³ and ε is −2.6 + 6.2i for the polarisation that absorbs most. By 5 eV that cross-section has risen further, to 82. The sphere's plasmon needs ε₁ near −3.5 and a small ε₂.", "From 7.81 eV to 8 eV, the highest that is looked at, ε₁ is negative for one polarisation and positive for another, and that is the widest of several such stretches. But to count as hyperbolic it has to be larger in size than ε₂ in both, and no such range is 0.05 eV wide. Within that stretch it comes nearest at 7.87 eV, where ε is −0.14 + 4.4i across c and 0.12 + 4.0i along c."]}, "run_times": {"this_property": ["r²SCAN single point with independent-particle optics (9 atoms, 375 k-points, 137 bands, k·p interpolation between the k-points): 77 s on 4 vCPUs (AMD EPYC)."]}}